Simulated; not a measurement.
{"formula": "CrPd6Au", "space_group": "P4/mmm", "property": "magnetic ground state among collinear orders", "method": {"name": "r²SCAN", "program": "dft", "known_error": "On metals of V to Ni other than oxides and halides in our tests, it told rightly whether a magnet has a net moment or is an antiferromagnet in 82 of 96, made strong magnets' net moments 14% too large on average, and gave moments to 13 of 22 that have no magnetic order. Its competing phases and elements may have used any of our builds. Put on one zero, their energies agreed within 0.13 meV per atom in nine of ten, but about one magnetic run in fifty ended in another state."}, "notes": ["The moments are spins alone, and a site's is that within a sphere whose radius is about 0.4 of its atom's shortest bond.", "The values with spin–orbit coupling rest on a further run, with no atom moved and the spins started along c. All the others leave it out.", "Plain r²SCAN's moments in the antiferromagnetic metals that we tested were about right where the measured ones are large, but 1 to 2 μB too high where those are about 2 μB or less. Plain r²SCAN also gives moments, small or large, to many metals that have no magnetic order."], "caution": "Some of these results are doubtful; see the notes after them.", "values": {"magnetic_order": "antiferromagnetic", "kind_of_order_is_decided_in_this_method": true, "net_moment_μB_per_formula_unit": 0.0, "site_moments_μB": {"Cr": [3.25, -3.25]}, "with_spin_orbit": {"sizes_of_spin_moments_μB": {"Cr": 3.24}, "net_spin_moment_μB_per_formula_unit": 0.0}, "without_it_on_the_same_k_points": {"sizes_of_spin_moments_μB": {"Cr": 3.24}, "net_spin_moment_μB_per_formula_unit": 0.36}, "list_of_orders": [{"order": "the ground state's order (spins opposed in all of the Cr–Cr pairs at 3.93 Å and all at 7.84 Å)", "energy_meV_per_magnetic_atom": -126}, {"order": "spins opposed in all of the Cr–Cr pairs at 3.93 Å and none at 7.84 Å", "energy_meV_per_magnetic_atom": -103}, {"order": "spins opposed in half of the Cr–Cr pairs at 3.93 Å and none at 7.84 Å", "energy_meV_per_magnetic_atom": -60}, {"order": "spins opposed in half of the Cr–Cr pairs at 3.93 Å and all at 7.84 Å", "energy_meV_per_magnetic_atom": -58}, {"order": "parallel spins", "energy_meV_per_magnetic_atom": 0}]}, "structure": {"cell": {"a": 3.926, "c": 7.845}, "sites": [["Cr", "1a", 0, 0, 0], ["Pd", "1c", 0.5, 0.5, 0], ["Pd", "1d", 0.5, 0.5, 0.5], ["Pd", "4i", 0, 0.5, 0.2409], ["Au", "1b", 0, 0, 0.5]], "relaxed_in": "r²SCAN", "starting_structure": "a calculated one from the Alexandria database"}, "ground_state": {"method": "r²SCAN", "program": "dft", "energy_above_hull_meV_per_atom": 0}, "notes_on_the_results": {"notes": ["By their coarse meshes of k-points, the list's energies can be several meV off.", "Spins are opposed in all of the Cr–Cr pairs at 3.93 Å and in none at 5.55 Å. The spins form alternating (111) layers, 2.6 Å apart.", "This is the lowest state found from six collinear starts. The list's distances and energies, per Cr, are from rougher runs with fewer k-points, on the structure relaxed from parallel spins. With the full k-points, and relaxed only where that promised a gain, this state lies 121 meV per Cr below parallel spins. Relaxing this order promised next to no gain, so its structure is the one to which the parallel start relaxed. The list leaves out further states, from −17.3 up."]}}